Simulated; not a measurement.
{"formula": "Sc6WO12", "space_group": "R-3", "property": "point defect", "of": {"defect": "Mn on Sc's site"}, "method": {"name": "DD-RSH-CAM supercell at one k-point, with the atoms held where r²SCAN left them after a search in PBEsol, and corrected for its size", "program": "VASP 6.6.1, with our DFT code for the band gap and the permittivities, and pydefect 0.10.1 for the correction", "known_error": "Only four levels of V to Ni in semiconductors were checked, which were 0.5 eV from measured ones on average and up to 1.2."}, "notes": ["Charges from +4 to −2 were calculated, in a supercell of 114 atoms whose images lie 11.1 Å apart. There, at one mean-value k-point, away from Γ, VASP relaxed 39 defect structures with PBEsol, and then, with r²SCAN, the best at each charge that the defect held. A relaxation stops, often at its first step in the second functional, once it is predicted to gain under 4 meV more in the first or 8 meV in the second, and that gain is counted. One that runs out of steps may have up to 50 meV left. The size correction (after Kumagai and Oba) uses a static permittivity of 23 to 34 by axis.", "The remaining notes are on the crystal's structure and ground state.", "In a wide-gap oxide of Ti, V, Nb, Ta, Mo or W, the gap in r²SCAN is typically 0 to 15% below the measured edge of absorption, by our tests."], "caution": "Some of these results are doubtful; see the notes after them.", "structure": {"cell": {"a": 9.242, "c": 8.728}, "sites": [["Sc", "18f", 0.0331, 0.2498, 0.639], ["W", "3a", 0, 0, 0], ["O", "18f", 0.0243, 0.1848, 0.8796], ["O", "18f", 0.0242, 0.2169, 0.3945]], "relaxed_in": "r²SCAN", "starting_structure": "a calculated one from the Materials Cloud three-dimensional crystals database, as copied in the data set Massive Atomic Diversity"}, "values": {"stable_charges": null, "transition_levels": null}, "ground_state": {"method": "r²SCAN", "program": "our DFT code", "energy_above_hull_meV_per_atom": 0, "magnetic_order": "none"}, "notes_on_the_results": {"notes": ["VASP then ran DD-RSH-CAM on six of the defect's structures and on the perfect cell, with the atoms held. Those are the states that were stable in r²SCAN or might become so, and the hybrid hasn't tested any other charge. The valence-band top is the perfect cell's highest level, moved by r²SCAN's step from its k-point to the true top, and the gap of 5.7 eV is DD-RSH-CAM's by our DFT code. These values leave out spin–orbit coupling, which narrows the ground state's gap by 0.07 eV. DD-RSH-CAM's share of exact exchange falls from 100% at short range to 21% at long range, which is the inverse of the crystal's electronic permittivity, and is half way between at 0.3 Å. Where a band edge is made of d levels whose shell isn't full, DD-RSH-CAM's gap can be far too wide: by 1 to 3 eV in the monoxides from MnO to NiO (Liu et al., 2020, J. Phys.: Condens. Matter 32, 015502). In our tests it is 0.7 eV too wide in TiO₂, whose shell is empty, and in LiCoO₂, whose cobalt has no moment, it is 6.5 eV where HSE06 gives 4.2.", "Its levels in DD-RSH-CAM aren't settled, since not every run finished soundly.", "Counting from the valence-band top, the study from r²SCAN's energies, in HSE06's gap of 4.7 eV, has (+3/+2) at 0.53 eV; (+2/+1) at 0.69 eV; (+1/0) at 2.09 eV; (0/−1) at 3.19 eV. That puts (+3/+2) 4.13 eV, (+2/+1) 3.97 eV, (+1/0) 2.57 eV and (0/−1) 1.47 eV below HSE06's conduction-band bottom. Not all of that study's levels are settled.", "These further numbers aren't settled. By DD-RSH-CAM's own states, at +4, +2, +1, 0 and −1, (+2/+1) lies 0.61 eV above the valence-band top, (+1/0) lies 1.42 eV above the valence-band top and (0/−1) lies 2.52 eV below the conduction-band bottom."]}, "run_times": {"this_property": ["Our DFT code, r²SCAN DFPT permittivity and Born charges with their ground state (19 atoms, 54 k-points, further k-points of its own for the field's response): 11 s on 16 vCPUs (AMD EPYC).", "Our DFT code, RPA@r²SCAN dielectric matrix at one q-point with its ground state (19 atoms, 4 k-points, 898 empty bands, 150 eV screening cutoff): 18 s on 16 vCPUs (AMD EPYC).", "Our DFT code, DD-RSH-CAM single point (19 atoms, 3×3×3 k-mesh): 25 s on 16 vCPUs (AMD EPYC).", "Our DFT code, DD-RSH-CAM's screened stand-in single point with band energies (19 atoms, 3×3×3 k-mesh, bands at 6 k-points): 78 s on 16 vCPUs (AMD EPYC).", "Our DFT code, HSE06 single point with band energies (19 atoms, 3×3×3 k-mesh, bands at 6 k-points): 71 s on 16 vCPUs (AMD EPYC).", "Our DFT code, r²SCAN single point with band energies (19 atoms, 100 k-points, bands at 4 k-points): 12 s on 4 vCPUs (AMD EPYC).", "Our DFT code, r²SCAN DFPT Γ-point phonons, permittivity and Born charges with their ground state (19 atoms, 54 k-points, further k-points of its own for the field's response): 31 s on 16 vCPUs (AMD EPYC).", "pydefect, finite-size charge corrections, 43 runs: 2 to 4 s each on 4 vCPUs, summing to 1.9 min.", "Its runs, timed or not, include those on the perfect crystal, and the semilocal search for the defect's structures."]}}